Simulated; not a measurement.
{"formula": "NaCu2F6", "space_group": "C2/m", "property": "refractive index and optical absorption", "method": {"name": "r²SCAN by independent particles, moved to HSE06's gap, without excitons, local fields, phonons or spin–orbit coupling", "program": "dft", "known_error": "We have no test on magnets, and in our tests on 54 other crystals with direct gaps over 1.2 eV, it missed the refractive index measured below the gap by 3% on average."}, "notes": ["HSE06 can hold up moments and open a false gap in a compound of more than divalent copper that is really a metal.", "The onsets share the error of HSE06's gap. In our tests on 44 magnetic insulators of 3d metals, HSE06 missed the measured gap, mostly an edge of absorption, by 0.7 eV on average, and was usually too wide.", "Coordinates of k are in the reciprocal axes of the conventional cell.", "The remaining notes are on the crystal's structure and ground state.", "r²SCAN can choose the wrong magnetic order, or give one to a crystal that really has none."], "caution": "Some of these results are doubtful; see the notes after them.", "structure": {"cell": {"a": 5.039, "b": 9.109, "c": 4.82, "beta": 90.7}, "sites": [["Na", "2a", 0, 0, 0], ["Cu", "4h", 0, 0.3324, 0.5], ["F", "4i", 0.3591, 0, 0.7092], ["F", "8j", 0.188, 0.1804, 0.2806]], "relaxed_in": "r²SCAN", "starting_structure": "a calculated one from the Alexandria database"}, "values": {"refractive_index_at_long_wavelengths": 2.22, "electronic_permittivity": 4.93, "refractive_index_at_589_nm": 1.39, "refractive_index_at_589_nm_by_polarisation": {"along b": 0.67, "perpendicular to the ab plane": 1.61, "along a": 1.67}, "birefringence_at_long_wavelengths": 1.469, "birefringence_at_589_nm": 0.999, "abbe_number": null, "onset_of_direct_absorption_at_1_per_μm_eV": 1.01, "onset_above_band_gap_eV": 0.11, "onset_of_direct_absorption_at_10_per_μm_eV": 1.04, "direct_absorption_at_589_nm_per_μm": 0, "efficiency_of_an_ideal_solar_cell_0.5_μm_thick_by_direct_absorption_percent": 17.2}, "ground_state": {"method": "r²SCAN", "program": "dft", "energy_above_hull_meV_per_atom": 0, "magnetic_order": "ferromagnetic", "kind_of_order_is_decided_in_this_method": false}, "notes_on_the_results": {"notes": ["Every transition is moved up by 0.74 eV, which makes the least direct gap 1.01 eV, as in HSE06. The band gap in HSE06 is 0.90 eV, and without phonons nothing is absorbed between the two.", "The transition across r²SCAN's least direct gap, at the zone-boundary point k = (0.5, 0.5, −0.5), is weak: its Kane energy 2|p|²/m is 0.03 eV, as a mean over polarisations. No transition at that point up to 3.0 eV higher has a mean Kane energy of 1 eV. But absorption is strong just above that gap, so the transition across the least direct gap doesn't describe the edge.", "Some polarisation reaches 1 per μm at 1.01 eV, and each has done so by 1.47 eV. But they don't all reach it at once until 3.16 eV.", "Up to 8 eV, the mean ε₂, smoothed by 0.1 eV, has peaks of 14 at 1.1 eV, 2.7 at 4.1 eV, 2.9 at 5.2 eV and 1.2 at 6.3 eV.", "The mean index rises by 0.3918 from 656 to 486 nm, for an Abbe number of 1.0, which doesn't count, since the crystal absorbs at or near those wavelengths.", "Sunlight (AM1.5G) offers 52.1 mA/cm² above the band gap of 0.90 eV, of which a film 500 nm thick on a mirror, with no reflection at its front, absorbs 31.4 by direct transitions. With only the radiative loss of a perfect absorber with that gap, a film's efficiency would be 17.2%. That is as uncertain as the absorption near the edge.", "The shift exceeds the gap that it corrects, so the strength of the absorption near the edge is uncertain. Where that absorption is strong, the index is uncertain too, even at long wavelengths. In a magnet one shift for all transitions is crude, and those within an ion's own shell, which colour many such crystals, are missing.", "The remaining notes are on the crystal's structure and ground state.", "The magnetic order is undecided, since the lowest states are too close to rank with confidence.", "The gap depends on the order: in r²SCAN and on the same k-points, another state, with opposed spins and no net moment, has a gap that is 0.08 eV wider.", "Without a U, the gap in r²SCAN of a compound with moments on an open d shell can be several times too narrow."]}, "run_times": {"this_property": ["HSE06 single point with band energies, 2 runs (9 atoms, 64 k-points, bands at 2 k-points, spin-polarised): 36 to 53 s each on 16 vCPUs (Intel Xeon).", "PBEsol+U single point, 2 runs (9 atoms, 3×3×3 k-mesh, spin-polarised): 5 to 11 s each on 4 vCPUs (Intel Xeon).", "PBEsol+U search for the lowest filling of the orbitals (9 atoms, 3×3×3 k-mesh, spin-polarised, light settings): 54 s on 4 vCPUs (Intel Xeon).", "r²SCAN single point with independent-particle optics (9 atoms, 320 k-points, 80-point k-mesh for the optics, 72 bands, k·p interpolation between the k-points, spin-polarised): 26 s on 16 vCPUs (Intel Xeon).", "r²SCAN single point with independent-particle optics (9 atoms, 320 k-points, 1 k-point for the optics, 11 empty bands, spin-polarised): 44 s on 16 vCPUs (Intel Xeon).", "Together these used 47 vCPU-minutes."]}}